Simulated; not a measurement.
{"formula": "NiTiF6", "space_group": "R-3", "property": "electronic permittivity and Born charges", "method": {"name": "HSE06 perturbation theory, with the ions held, on the structure from r²SCAN+U (U = 2.4 eV on Ni and 1.4 eV on Ti), in its magnetic order and averaged over that order's domains", "program": "dft", "known_error": "In our tests of HSE06 on 15 magnetic insulators, beside four in which it gave no value or didn't finish, the electronic permittivity was typically 6% from the measured one, and no crystal's mean error was much over 10%, except in two compounds of Eu, whose values were 20 and 51% too high."}, "notes": ["The indices and the reflectance, at normal incidence, hold well below the gap and above the vibrations, and the polarisability is by Clausius and Mossotti's relation. A single permittivity is a mean over directions, and the single index and the reflectance follow from the mean electronic permittivity. The principal indices are listed lowest first, and the birefringence is their spread.", "Tensors have x along a and y in the plane of a and b, and a Born tensor is that of the atom at its site's listed position, with a row for each direction of the field.", "The structure's stability wasn't tested in HSE06.", "The remaining notes are on the crystal's structure and ground state.", "In our tests on five chlorides and bromides, the gap in r²SCAN with a U was up to 1.5 eV too narrow. We have tested no fluoride, whose gap may be several eV too narrow.", "r²SCAN+U can choose the wrong magnetic order, or give one to a crystal that really has none."], "structure": {"cell": {"a": 5.098, "c": 13.456}, "sites": [["Ni", "3a", 0, 0, 0], ["Ti", "3b", 0, 0, 0.5], ["F", "18f", 0.0115, 0.3948, 0.2472]], "relaxed_in": "r²SCAN+U (U = 2.4 eV on Ni and 1.4 eV on Ti)", "starting_structure": "a calculated one, made by putting other elements into a structure from the Materials Project or the Crystallography Open Database and relaxing it with the learned potential PET-OMat"}, "values": {"electronic_permittivity": 2.49, "refractive_index": 1.58, "principal_refractive_indices": [1.573, 1.573, 1.59], "birefringence": 0.017, "reflectance_below_the_gap": 0.05, "electronic_polarisability_Å3_per_formula_unit": 8.0, "electronic_permittivity_tensor": [[2.47, 0, 0], [0, 2.47, 0], [0, 0, 2.53]], "born_charges_e": [{"site": "Ni", "mean": 2.47, "tensor": [[2.41, -0.32, 0], [0.32, 2.41, 0], [0, 0, 2.6]]}, {"site": "Ti", "mean": 4.85, "tensor": [[4.82, 0.41, 0], [-0.41, 4.82, 0], [0, 0, 4.91]]}, {"site": "F", "mean": -1.22, "tensor": [[-1.3, -0.56, 0.69], [-0.53, -1.11, 0.55], [0.67, 0.56, -1.25]]}]}, "ground_state": {"method": "r²SCAN+U", "program": "dft", "energy_above_hull_meV_per_atom": 0, "magnetic_order": "antiferromagnetic"}, "run_times": {"this_property": ["HSE06 single point (16 atoms, 18 k-points, spin-polarised): 21 s on 16 vCPUs (AMD EPYC).", "HSE06 DFPT permittivity and Born charges with their ground state (16 atoms, 18 k-points, further k-points of its own for the field's response, spin-polarised): 3.3 min on 16 vCPUs (AMD EPYC).", "Together these used 58 vCPU-minutes."]}}